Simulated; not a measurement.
{"formula": "In3Al", "space_group": "P4/mmm", "property": "electric field gradients and quadrupole couplings", "method": {"name": "r²SCAN", "program": "dft", "known_error": "In our tests on 74 crystals, 83 quadrupole couplings of various elements lay typically 10% from the measured ones, and within 25% four times in five, though small ones can be far off."}, "notes": ["The gradients are for atoms at rest. Vzz is the tensor's principal value of largest size. A coupling is the size of eQVzz/h, for the isotope's tabulated quadrupole moment Q (Stone, IAEA, INDC(NDS)-0833, 2021). A site's number counts its element's sites in the structure's order.", "Spin–orbit coupling is left out, which can move the gradients at and beside In. In our tests it moved some heavy elements' by next to nothing, and Bi's in Bi₂Se₃ by over half."], "caution": "Some of these results are doubtful; see the notes after them.", "structure": {"cell": {"a": 3.152, "c": 9.607}, "sites": [["In", "1a", 0, 0, 0], ["In", "2h", 0.5, 0.5, 0.2753], ["Al", "1b", 0, 0, 0.5]], "relaxed_in": "r²SCAN", "starting_structure": "a calculated one from the Alexandria database"}, "values": {"sites": {"In1": {"Vzz_1e21_V_per_m2": 4.94, "asymmetry": 0.0, "isotope": "115In", "quadrupole_coupling_size_MHz": 92.2, "highest_NQR_line_MHz": 15.4}, "In2": {"Vzz_1e21_V_per_m2": 1.38, "asymmetry": 0.0, "isotope": "115In", "quadrupole_coupling_size_MHz": 25.7, "highest_NQR_line_MHz": 4.29}, "Al": {"Vzz_1e21_V_per_m2": 0.16, "asymmetry": 0.0, "Vzz_axis": "along c", "isotope": "27Al", "quadrupole_coupling_size_MHz": 0.581, "highest_NQR_line_MHz": 0.174}}}, "ground_state": {"method": "r²SCAN", "program": "dft", "energy_above_hull_meV_per_atom": 108, "magnetic_order": "none"}, "notes_on_the_results": {"notes": ["By Löwdin's projections, Al's p orbital along the axis of Vzz holds 0.60 electrons, and the two across it 0.62 each on average. These counts move charge from anions to cations, so they compare only between sites with like neighbours, and to about 0.03 electron. In our tests an imbalance of under 0.2 electron followed the gradient poorly.", "At In1 and In2, a coarser mesh of k-points may change the gradient by up to a quarter, or by 0.04 × 10²¹ V/m² where it is small."]}, "run_times": {"this_property": ["r²SCAN single point with electric field gradients (4 atoms, 10,000 k-points): 20 s on 16 vCPUs (Intel Xeon).", "r²SCAN single point with electric field gradients (4 atoms, 3,888 k-points): 38 s on 4 vCPUs (Intel Xeon).", "r²SCAN single point (4 atoms, 2,250 k-points): 27 s on 4 vCPUs (Intel Xeon).", "Together these used 9.7 vCPU-minutes."]}}